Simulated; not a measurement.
{"formula": "Sr2RuSbO6", "space_group": "P2_1/c", "property": "effective masses", "method": {"name": "r²SCAN without spin–orbit coupling or phonons, as the bare bands' conductivity masses, averaged over each edge's carriers at 300 K", "program": "The DFT code and BoltzTraP2 26.3.1"}, "notes": ["A carrier's mass is the harmonic mean over directions.", "The distance to the next band is the least at one k-point, among the states within 0.1 eV of the edge.", "Spin–orbit coupling on its heavy atoms can change the masses markedly.", "The moments are held in their order, which a real crystal may have lost at 300 K. Another order, even of nearly the same energy, can halve or double a heavy mass.", "The remaining notes are on the crystal's structure and ground state.", "The magnetic orders were compared without spin–orbit coupling, which is strong on Ru, and can change which is lowest.", "r²SCAN can choose the wrong magnetic order, or give one to a crystal that really has none."], "caution": "Some of these results are doubtful; see the notes after them.", "values": {"electron_mass_mₑ": 5.5, "electron_masses_by_direction_mₑ": {"at 10° from c": 2.9, "along b": 9.7, "at 10° from the normal to the bc plane": 10}, "electron_density_of_states_mass_mₑ": 4.5, "effective_density_of_conduction_states_at_300_K_per_cm3": 2.4e+20, "distance_to_the_next_conduction_band_of_its_spin_eV": 0.05, "hole_mass_mₑ": 12, "hole_masses_by_direction_mₑ": {"along b": 5.5, "at 6° from c": 26, "at 6° from the normal to the bc plane": 42}, "hole_density_of_states_mass_mₑ": 14, "effective_density_of_valence_states_at_300_K_per_cm3": 1.2e+21, "distance_to_the_next_valence_band_of_its_spin_eV": 0.0}, "structure": {"cell": {"a": 5.634, "b": 5.679, "c": 9.719, "beta": 125.18}, "sites": [["Sr", "4e", 0.244, 0.0293, 0.7501], ["Ru", "2a", 0, 0, 0], ["Sb", "2d", 0.5, 0, 0.5], ["O", "4e", 0.1874, 0.205, 0.4664], ["O", "4e", 0.2582, 0.7176, 0.4672], ["O", "4e", 0.3186, 0.015, 0.253]], "relaxed_in": "r²SCAN", "starting_structure": "a calculated one from the Alexandria database"}, "ground_state": {"method": "r²SCAN", "program": "dft", "energy_above_hull_meV_per_atom": 73, "magnetic_order": "antiferromagnetic"}, "notes_on_the_results": {"notes": ["The gap of these bands, 0.58 eV, is well under HSE06's, 1.96, but HSE06 can overstate the gaps of such compounds, so either may be the nearer.", "The real crystal may be a metal, without these band edges.", "The magnetic cell is twice as large as the crystal's primitive cell. That folds the bands, so the next band can be the same one, brought from another wavevector.", "The remaining notes are on the crystal's structure and ground state.", "Without a U, the gap in r²SCAN of a compound with moments on an open d shell can be several times too narrow."], "on_the_method": {"known_error": "We have no test on magnets or on bands as narrow as its electrons' and holes', whose masses depend strongly on the functional, and whose real carriers often hop as small polarons."}}, "run_times": {"this_property": ["r²SCAN single point with band energies, 6 runs (40 atoms, 80 k-points, spin-polarised): from 33 s (bands at 1 k-point) to 4.7 min (bands at 320 k-points) on 16 vCPUs (AMD EPYC), summing to 12 min.", "BoltzTraP2, band interpolation and Boltzmann transport (40 atoms, 24 bands, 247 irreducible k-points): 6 s on 4 vCPUs (AMD EPYC).", "Together these used 3.3 vCPU-hours."]}}